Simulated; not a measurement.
{"formula": "Na2Ti2As2O", "space_group": "I4/mmm", "property": "relaxed structure and ground state", "method": {"name": "RPBE", "program": "dft", "in_general": "The crystal is relaxed with density functional theory in a plane-wave PAW code, using RPBE, a GGA functional, with spin. DFT starts from a learned potential's guess (PET-MAD or PET-OMat) where that lies near the starting structure, and from the starting structure too where the guess goes far. A few collinear magnetic orders are tried wherever a moment survives, and the relaxation keeps the starting symmetry unless such an order lowers it. All this is at 0 K, for perfectly ordered crystals, without zero-point energy, spin–orbit coupling, a Hubbard U or long-range dispersion forces."}, "caution": "Some of these results are doubtful; see the notes after them.", "values": {"volume_Å3_per_atom": 18.89, "density_g_per_cm3": 3.86, "formation_energy_eV_per_atom": -1.173, "band_gap_eV": 0.11, "least_direct_gap_eV": 0.2, "magnetic_order": "antiferromagnetic", "net_spin_moment_μB_per_formula_unit": 0.0, "largest_atomic_spin_moment_μB": 0.37}, "structure": {"cell": {"a": 4.115, "c": 15.618}, "sites": [["Na", "4e", 0, 0, 0.1813], ["Ti", "4c", 0, 0.5, 0], ["As", "4e", 0, 0, 0.3833], ["O", "2a", 0, 0, 0]], "relaxed_in": "RPBE", "starting_structure": "a calculated one from the Materials Project", "before_relaxation": {"space_group": "I4/mmm", "cell": {"a": 4.07, "c": 15.477}, "sites": [["Na", "4e", 0, 0, 0.182], ["Ti", "4c", 0, 0.5, 0], ["As", "4e", 0, 0, 0.3825], ["O", "2a", 0, 0, 0]]}}, "notes_on_the_results": {"notes": ["Relaxed Na₂Ti₂As₂O: space group I4/mmm, 7 atoms in the primitive cell, 18.89 Å³ per atom, 3.86 g/cm³", "Neighbours: Na has 1 O at 2.83 Å and 5 As (4 at 3.08 and 1 at 3.16 Å) [NaOAs₅ octahedron, angles 71 to 109°]. Ti has 2 O at 2.06 Å (180° apart), 4 As at 2.75 Å and 4 Ti at 2.91 Å [TiO₂As₄ octahedron, angles 83 to 97°]. As has 4 Ti at 2.75 Å and 5 Na (4 at 3.08 and 1 at 3.16 Å). O has 4 Ti at 2.06 Å and 2 Na at 2.83 Å. The shortest Na–Ti distance is 3.50 Å and Na–Na 3.62 Å.", "Formation energy: −1.173 eV per atom, from bcc Na (space group Im-3m), hcp Ti (space group P6_3/mmc), grey As (space group R-3m) and O₂ molecules.", "Magnetism: antiferromagnetic, with no net moment. Spins are opposed in half of the Ti–Ti pairs at 2.91 Å and in half at 4.12 Å. The pairs that O bridges at over 140° are Ti–O–Ti at 4.12 Å (180°), all opposed. The moments within atomic spheres, whose radii are about 0.4 of each atom's shortest bond and so grow with it, are Ti ±0.37; As ±0.03 and 0.00 μB.", "This is the lowest state found from nine collinear starts. On the structure relaxed from parallel spins, rougher runs with fewer k-points give the states these energies in meV per Ti, by the share of Ti–Ti pairs that are opposed: this order (half at 2.90 Å, half at 4.11 Å and half at 7.83 Å), −9.6; parallel, 0; none at 2.90 Å, none at 4.11 Å and all at 7.83 Å, +1.2; no moments, +5.2. With each relaxed and with the full k-points, this state lies 13.9 meV per Ti below parallel spins.", "This order shifts atoms by up to 0.01 Å, which is averaged out in the structure above.", "Band gap (RPBE): 0.11 eV, indirect. The least direct gap is 0.20 eV. That is in the zone of the magnetic cell, which is 4 times as large as the crystal's primitive cell and folds its bands."]}, "run_times": {"this_calculation": ["The learned potential PET-MAD, first guess at the structure, which DFT may not use (7 atoms): 23 s on 4 vCPUs (AMD EPYC).", "RPBE single point, 11 runs: from 4 s (7 atoms, 243 k-points, light settings) to 23 s (14 atoms, 144 k-points, spin-polarised, light settings) on 4 vCPUs, summing to 1.9 min.", "RPBE single point, 5 runs (spin-polarised): from 7 s (14 atoms, 400 k-points) to 27 s (28 atoms, 72 k-points, light settings) on 16 vCPUs, summing to 82 s.", "RPBE relaxation (7 atoms, 400 k-points, spin-polarised, 6 steps): 30 s on 4 vCPUs (Intel Xeon).", "RPBE relaxation (28 atoms, 45 k-points, spin-polarised, 5 steps): 17 s on 16 vCPUs (AMD EPYC).", "RPBE single point with band energies, 3 runs (28 atoms, 200 k-points, spin-polarised): from 38 s (bands at 69 k-points) to 1.8 min (bands at 108 k-points) on 16 vCPUs, summing to 3.3 min.", "Together these used 90 vCPU-minutes."]}}